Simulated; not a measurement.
{"formula": "TaNbB2", "space_group": "Amm2", "property": "plasma frequency and Fermi velocity", "method": {"name": "r²SCAN", "program": "The DFT code and BoltzTraP2 26.3.1", "known_error": "In our tests on 28 metals, its plasma frequencies missed the measured ones by 13% in the median and were mostly too high, most of all in the magnets Fe and FeSn, at 1.7 and 2.6 times the measured."}, "notes": ["BoltzTraP2 interpolated the bands from 1782 irreducible k-points. The sums over the Fermi surface are at 300 K, without spin–orbit coupling. The plasma frequency is Drude's, unscreened. All electrons are taken to have one mean free path λ, which isn't calculated. Correlations that make electrons heavier are left out."], "values": {"plasma_frequency_eV": 4.92, "rms_fermi_velocity_1e5_m_per_s": 7.04, "resistivity_times_mean_free_path_1e-16_ohm_m2": 14.7, "lowest_plasma_frequency_eV": 4.24, "highest_plasma_frequency_eV": 5.27, "resistivity_times_mean_free_path_along_best_axis_1e-16_ohm_m2": 13.0, "resistivity_times_mean_free_path_along_worst_axis_1e-16_ohm_m2": 19.3}, "structure": {"cell": {"a": 3.161, "b": 3.288, "c": 8.713}, "sites": [["Ta", "2a", 0, 0, 0], ["Nb", "2b", 0.5, 0, 0.2907], ["B", "2a", 0, 0, 0.7041], ["B", "2b", 0.5, 0, 0.5857]], "relaxed_in": "r²SCAN", "starting_structure": "a calculated one from the Alexandria database"}, "ground_state": {"method": "r²SCAN", "program": "dft", "energy_above_hull_meV_per_atom": 0, "magnetic_order": "none"}, "notes_on_the_results": {"notes": ["The plasma frequency is 5.27 eV along a, 5.20 along c and 4.24 along b, with a root mean square of 4.92. On their own k-mesh, these sums have 0.21 states per eV and atom at the Fermi level.", "The resistivity times λ is 13.0 × 10⁻¹⁶ Ω m² along a, 13.2 along c and 19.3 along b, with a harmonic mean of 14.7."]}, "run_times": {"this_property": ["r²SCAN single point with band energies, 4 runs (4 atoms, 972 k-points): from 9 s (bands at 268 k-points) to 25 s (bands at 688 k-points) on 4 vCPUs (AMD EPYC), summing to 59 s.", "r²SCAN single point with band energies (4 atoms, 972 k-points, bands at 1,782 k-points): 14 s on 16 vCPUs (AMD EPYC).", "BoltzTraP2, band interpolation and Boltzmann transport, 3 runs (4 atoms): from 10 s (3 bands, 268 irreducible k-points) to 21 s (4 bands, 1,782 irreducible k-points) on 4 vCPUs (AMD EPYC), summing to 43 s.", "Together these used 11 vCPU-minutes."]}}